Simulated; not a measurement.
{"material": "amorphous SiO₂/largely crystalline HfO₂ with an oxide layer of Ba, at 3.6×10¹⁴ cations/cm²", "family": "thinner and thicker dipole layers between amorphous silica and largely crystalline hafnia", "design": {"dopant": "Ba", "codopant": null, "share": 50, "cations": 4}, "added_cations_1e14_per_cm2": {"Ba": 3.63}, "method": "Learned potentials made this structure. NEP89 quenched the two films, and PET-MAD relaxed them, and then, with every mass set to 25 u, melted the middle of the stack at 5000 K, held it at 3200 K for 4.5 ps, cooled it to 1400 K in 9 ps and then to 100 K, and relaxed it. r²SCAN at 500 eV (PAW, Γ point, dipole correction) then relaxed it for up to 12 steps, towards 0.12 eV/Å. Atoms tagged 0 stayed where the potentials put them, and those tagged 2 moved as one body. The undoped stacks' and crystalline oxides' values were calculated beforehand in the DFT code, with the same PAW files. A threshold shift is the vacuum step of a blank, which is the same stack with a layer of HfO₂, less this stack's. The blank's layer has as many cations as this one. What HSE06 adds to the blank is taken from a blank with eight. No cell was tested for whether bonds still join the silica to the hafnia.", "check_against_measurements": "At this dose the method failed its check. With La, Al and Y, mean shifts from the blank were 0.165 V off, where predicting no shift gives 0.166, though the three came out in the measured order. From the stack with no layer, which wasn't the check's zero, they were 0.05 V off. The measured values were interpolated or scaled from other doses, and the other elements and quantities are unchecked at this one. No measured shift was compared for Ba.", "limits": "There is no silicon channel, gate metal or fixed charge, and the layer was put at the interface by hand. The potentials have no explicit long-range electrostatics. PET-MAD's energies favour large dipoles more than r²SCAN's do, so it probably exaggerates differences between layers. The slab's free faces can set its gap. The melt's height is fixed by an assumed volume for each oxide, which the added thickness mostly repeats.", "note": "This is one small glass. Its step scatters from glass to glass by 0.6 to 1.2 V, depending on the layer, so only the mean of many is a prediction. A state's shares are as the DFT code divides it among the atoms, and another division would give other shares.", "zero_of_the_shifts": "The blank only adds HfO₂ to HfO₂, which should shift nothing, yet its vacuum step lies 0.21 ± 0.05 V from that of the stack with no layer, for an unknown cause. So the zero of these shifts is unsure by about that much, and those from the blank were mostly more negative than the measured ones.", "threshold_shift_of_all_cells_V": {"mean": -0.871, "standard_error": 0.087, "cells": 127, "mean_from_the_stack_with_no_layer": -0.658}, "r2SCAN": {"vacuum_step_hafnia_less_silica_eV": -0.631, "slab_gap_eV": 4.024, "highest_filled_state_shares": {"O": 0.94, "Si": 0.04, "Hf": 0.01, "Ba": 0.01}, "lowest_empty_state_shares": {"O": 0.58, "Si": 0.29, "Hf": 0.07, "Ba": 0.06}, "threshold_shift_V": -0.724, "largest_force_left_eV_per_angstrom": 0.087, "dopants": {"Ba": {"effective_coordination_number": 6.03, "oxygen_bond_angstrom": 2.707, "share_of_its_oxygens_on_Si": 0.59, "share_of_its_oxygens_on_Hf": 0.47}}, "Si_O_Si_bridges": 43, "oxygens_on_one_Si": 9, "O_O_bonds": 0}, "structure_from_the_learned_potentials": {"cell_angstrom": [10.5, 10.5, 28.0], "elements": "O O O O O O Si Si O Si Si O Si Si O O O Si O O O O O Si O Si O O O O O O Si O O Si Si Si O Si O O O O Si O O O Si O O Si Si Si O Si O O O Si O Si O O O Si O O O Si O O O Hf O Hf O O Hf O O O O O Hf Hf O O O O O O Hf O Hf O O O O Hf O O O O O O Hf Hf Hf Hf O O Hf O O O Hf Hf O O O Hf O O O Hf Hf Hf O Hf O O O Hf Hf O O Hf O O O O O Hf Ba Ba Ba Ba O O O O", "tags": "01001011010111000000111110000110010111011001010100001110001000111111111121122112221212221211211211112221111212112222212221212222212112111211211111111111", "positions_angstrom": [[6.141, 8.973, 7.308], [10.399, 4.879, 11.222], [9.391, 1.949, 9.067], [10.166, 5.298, 6.261], [0.934, 7.924, 10.021], [6.963, 2.756, 8.42], [8.342, 3.214, 9.19], [1.266, 8.978, 14.315], [1.742, 6.793, 5.489], [4.263, 8.569, 10.414], [8.683, 5.002, 6.868], [9.456, 0.1, 13.373], [9.159, 4.107, 11.925], [8.579, 1.728, 15.956], [5.403, 3.307, 6.462], [3.148, 7.397, 7.666], [1.824, 9.548, 7.991], [3.17, 6.574, 6.262], [3.683, 3.306, 8.44], [4.172, 9.455, 9.057], [6.094, 6.93, 13.091], [9.642, 2.672, 12.536], [5.613, 8.854, 11.222], [3.467, 3.598, 10.048], [4.188, 6.972, 10.102], [0.199, 6.823, 6.012], [8.494, 9.266, 6.584], [4.538, 7.1, 5.533], [6.724, 8.22, 5.012], [3.098, 2.372, 11.064], [1.925, 4.012, 12.717], [7.877, 6.436, 6.646], [0.592, 8.653, 8.578], [2.231, 4.644, 10.14], [10.077, 9.801, 9.061], [9.034, 0.417, 9.492], [1.629, 8.008, 11.488], [8.154, 10.263, 12.382], [7.638, 0.006, 8.822], [6.619, 7.681, 11.798], [3.85, 2.368, 13.611], [3.407, 5.007, 6.513], [8.854, 4.558, 8.441], [1.879, 6.495, 12.007], [5.357, 8.448, 5.951], [8.443, 4.964, 13.026], [4.016, 9.436, 6.293], [2.785, 9.005, 14.703], [8.147, 7.855, 5.802], [7.968, 3.675, 6.182], [6.979, 1.038, 6.474], [7.304, 10.127, 7.295], [2.588, 2.5, 12.677], [5.322, 5.824, 9.914], [6.857, 0.543, 12.806], [4.506, 4.257, 7.429], [0.11, 7.644, 7.414], [5.345, 5.358, 8.342], [7.962, 8.591, 12.188], [3.329, 9.028, 7.741], [9.567, 7.525, 5.034], [6.842, 2.643, 6.81], [8.098, 3.622, 10.74], [9.938, 1.911, 15.057], [2.988, 8.879, 11.375], [10.238, 1.528, 13.487], [4.799, 4.425, 10.648], [8.869, 5.494, 17.26], [6.659, 6.515, 10.563], [1.467, 5.007, 11.517], [0.844, 8.663, 12.785], [1.353, 1.444, 13.143], [10.326, 3.556, 22.986], [3.271, 9.275, 17.798], [10.357, 7.794, 19.033], [10.324, 10.246, 21.46], [5.075, 9.128, 21.173], [6.792, 5.27, 19.098], [5.038, 6.657, 18.871], [5.074, 6.406, 20.974], [5.075, 3.876, 21.164], [6.823, 3.557, 22.983], [3.324, 2.503, 19.161], [8.574, 9.131, 21.168], [5.128, 1.447, 18.801], [6.824, 4.995, 21.454], [10.327, 6.362, 22.926], [10.322, 1.113, 22.937], [6.625, 4.934, 15.502], [1.574, 9.126, 21.169], [10.371, 5.271, 19.358], [3.279, 5.238, 19.364], [1.574, 7.654, 22.558], [3.319, 0.021, 19.36], [3.251, 3.965, 17.777], [8.576, 3.881, 21.172], [6.894, 0.04, 19.211], [1.593, 5.322, 17.342], [4.864, 8.048, 17.314], [6.684, 9.177, 17.393], [5.082, 1.155, 20.976], [8.575, 6.408, 20.971], [3.322, 8.802, 22.988], [6.856, 2.554, 18.858], [3.304, 7.804, 19.247], [8.705, 2.939, 17.105], [6.618, 4.138, 17.26], [1.575, 2.407, 22.562], [8.571, 6.745, 18.798], [5.074, 7.655, 22.56], [0.083, 8.953, 15.348], [10.267, 2.575, 19.113], [10.327, 4.993, 21.454], [3.325, 6.359, 22.93], [1.579, 6.403, 20.972], [10.323, 8.803, 22.985], [3.324, 10.24, 21.46], [10.445, 9.235, 17.514], [6.824, 6.363, 22.929], [6.825, 8.804, 22.986], [8.576, 1.161, 20.977], [1.53, 1.422, 18.851], [1.576, 3.874, 21.168], [6.593, 8.783, 15.504], [3.326, 3.554, 22.985], [3.326, 4.992, 21.455], [8.574, 7.658, 22.556], [5.076, 2.409, 22.559], [3.327, 1.112, 22.929], [8.534, 1.444, 18.892], [1.571, 1.154, 20.979], [6.766, 7.774, 18.932], [4.98, 0.069, 17.309], [6.825, 10.246, 21.461], [10.391, 4.11, 17.732], [10.273, 0.008, 19.224], [1.667, 8.068, 17.339], [8.575, 2.408, 22.563], [7.14, 1.901, 15.339], [1.55, 2.855, 17.339], [6.829, 1.114, 22.937], [1.634, 0.074, 17.362], [4.776, 5.375, 17.322], [1.587, 6.683, 18.874], [6.336, 3.422, 13.292], [8.34, 6.925, 14.751], [5.066, 0.224, 14.488], [4.586, 6.783, 15.024], [8.813, 0.365, 11.043], [8.614, 8.29, 17.337], [8.719, 0.43, 17.015], [4.937, 2.882, 17.231]]}, "structure_after_r2SCAN": {"cell_angstrom": [10.5, 10.5, 28.0], "elements": "O O O O O O Si Si O Si Si O Si Si O O O Si O O O O O Si O Si O O O O O O Si O O Si Si Si O Si O O O O Si O O O Si O O Si Si Si O Si O O O Si O Si O O O Si O O O Si O O O Hf O Hf O O Hf O O O O O Hf Hf O O O O O O Hf O Hf O O O O Hf O O O O O O Hf Hf Hf Hf O O Hf O O O Hf Hf O O O Hf O O O Hf Hf Hf O Hf O O O Hf Hf O O Hf O O O O O Hf Ba Ba Ba Ba O O O O", "tags": "01001011010111000000111110000110010111011001010100001110001000111111111121122112221212221211211211112221111212112222212221212222212112111211211111111111", "positions_angstrom": [[6.141, 8.973, 7.308], [10.333, 4.887, 11.243], [9.391, 1.949, 9.067], [10.166, 5.298, 6.261], [0.941, 7.905, 10.004], [6.963, 2.756, 8.42], [8.341, 3.209, 9.179], [1.036, 8.768, 14.352], [1.742, 6.793, 5.489], [4.253, 8.547, 10.403], [8.683, 5.002, 6.868], [9.411, 0.047, 13.361], [9.103, 4.065, 11.914], [8.336, 1.516, 15.835], [5.403, 3.307, 6.462], [3.148, 7.397, 7.666], [1.824, 9.548, 7.991], [3.17, 6.574, 6.262], [3.683, 3.306, 8.44], [4.172, 9.455, 9.057], [6.011, 6.849, 12.997], [9.61, 2.619, 12.457], [5.608, 8.824, 11.197], [3.412, 3.582, 10.036], [4.163, 6.954, 10.087], [0.199, 6.823, 6.012], [8.494, 9.266, 6.584], [4.538, 7.1, 5.533], [6.724, 8.22, 5.012], [3.017, 2.339, 11.02], [1.879, 3.973, 12.688], [7.877, 6.436, 6.646], [0.592, 8.653, 8.578], [2.161, 4.614, 10.111], [10.077, 9.801, 9.061], [9.037, 0.413, 9.492], [1.617, 7.972, 11.478], [8.134, 10.182, 12.346], [7.638, 0.006, 8.822], [6.601, 7.629, 11.758], [3.779, 2.268, 13.55], [3.407, 5.007, 6.513], [8.854, 4.558, 8.441], [1.869, 6.454, 11.989], [5.357, 8.448, 5.951], [8.338, 4.849, 13.025], [4.016, 9.436, 6.293], [2.509, 8.83, 14.897], [8.147, 7.855, 5.802], [7.968, 3.675, 6.182], [6.979, 1.038, 6.474], [7.304, 10.127, 7.295], [2.51, 2.444, 12.639], [5.297, 5.803, 9.914], [6.81, 0.445, 12.7], [4.506, 4.257, 7.429], [0.11, 7.644, 7.414], [5.345, 5.358, 8.342], [7.954, 8.515, 12.15], [3.329, 9.028, 7.741], [9.567, 7.525, 5.034], [6.842, 2.643, 6.81], [8.054, 3.6, 10.715], [9.702, 1.92, 14.992], [2.981, 8.845, 11.381], [10.153, 1.499, 13.464], [4.735, 4.416, 10.645], [8.569, 5.261, 17.086], [6.655, 6.493, 10.501], [1.413, 4.976, 11.497], [0.812, 8.607, 12.762], [1.27, 1.428, 13.136], [9.939, 3.233, 22.816], [2.858, 8.961, 17.549], [9.96, 7.497, 18.92], [9.937, 9.924, 21.29], [4.687, 8.805, 21.003], [6.424, 4.943, 18.919], [4.624, 6.334, 18.704], [4.686, 6.083, 20.804], [4.688, 3.554, 20.994], [6.435, 3.234, 22.813], [2.951, 2.2, 19.005], [8.187, 8.809, 20.997], [4.732, 1.121, 18.629], [6.437, 4.672, 21.284], [9.94, 6.04, 22.755], [9.935, 0.79, 22.767], [6.304, 4.631, 15.365], [1.186, 8.804, 20.998], [9.991, 4.962, 19.199], [2.9, 4.928, 19.194], [1.186, 7.331, 22.387], [2.934, -0.3, 19.153], [2.873, 3.648, 17.618], [8.188, 3.559, 21.001], [6.533, -0.281, 19.003], [1.22, 5.023, 17.179], [4.471, 7.706, 17.128], [6.233, 8.84, 17.29], [4.695, 0.833, 20.806], [8.187, 6.086, 20.801], [2.934, 8.48, 22.818], [6.459, 2.23, 18.717], [2.913, 7.502, 19.039], [8.288, 2.701, 17.008], [6.222, 3.808, 17.119], [1.187, 2.085, 22.392], [8.188, 6.446, 18.65], [4.686, 7.333, 22.39], [-0.256, 8.642, 15.222], [9.894, 2.279, 18.953], [9.939, 4.67, 21.284], [2.938, 6.037, 22.759], [1.192, 6.081, 20.801], [9.935, 8.481, 22.814], [2.937, 9.918, 21.289], [10.032, 8.955, 17.42], [6.436, 6.04, 22.758], [6.437, 8.482, 22.816], [8.188, 0.838, 20.806], [1.156, 1.117, 18.691], [1.189, 3.552, 20.997], [6.252, 8.523, 15.379], [2.938, 3.231, 22.814], [2.938, 4.67, 21.284], [8.186, 7.336, 22.386], [4.689, 2.086, 22.388], [2.94, 0.789, 22.759], [8.171, 1.156, 18.741], [1.183, 0.832, 20.809], [6.349, 7.436, 18.804], [4.598, -0.246, 17.121], [6.437, 9.924, 21.291], [10.025, 3.822, 17.573], [9.89, -0.293, 19.103], [1.228, 7.764, 17.199], [8.188, 2.086, 22.393], [6.901, 1.596, 15.192], [1.183, 2.546, 17.189], [6.442, 0.791, 22.766], [1.215, -0.219, 17.199], [4.4, 5.046, 17.146], [1.192, 6.383, 18.712], [6.272, 3.172, 13.144], [8.123, 6.723, 14.747], [4.894, -0.032, 14.312], [4.388, 6.451, 14.847], [8.838, 0.311, 11.038], [8.201, 8.038, 17.238], [8.575, 0.217, 16.846], [4.56, 2.547, 17.068]]}, "run_times": ["melt and quench of 2 cells with the learned potential PET-MAD, 64 runs (152 atoms): 2,449 to 5,325 s each on 4 vCPUs (AMD EPYC, Intel Xeon).", "r²SCAN relaxation, 127 runs (152 atoms): 85 to 1,193 s each on 16 vCPUs (AMD EPYC, Intel Xeon).", "HSE06 single point, 4 runs (152 atoms): 328 to 542 s each on 16 vCPUs (AMD EPYC)."]}